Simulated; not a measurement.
{"formula": "CaLaNi", "space_group": "Cmcm", "property": "optical response and colour of a metal", "method": {"name": "r²SCAN", "program": "dft", "known_error": "In our tests on 21 metals, its reflectance near 633 nm missed the measured one by 4 percentage points in the median, but by 19 to 28 in copper, TiN and AuAl₂, and in an earlier test by 38 in VN."}, "notes": ["The spectrum is that of independent particles, without local fields or spin–orbit coupling. The free electrons' damping isn't calculated, but taken as 0.1 eV. The transitions between bands are smeared by 0.1 eV, and their lifetimes, which would smooth peaks and dips, are left out.", "A reflectance is a flat surface's at normal incidence, and the colour is that of its mirror reflection in daylight. They and ε are means over polarisations. The film is free-standing and has that mean ε, and the sunlight is AM1.5G. The sphere is far smaller than the wavelength, and a value for a range is a mean over photon energy.", "r²SCAN misplaces the f levels of La, so the transitions from or to them are unreliable.", "The lowest plasmon is taken as the first energy at which ε₁ rises through zero with an ε₂ under 2, or under 5 if that zero is sharp. The strongest peak of energy loss can lie far higher. Over 8 eV ε₁ often grazes zero, so the plasmon can be many eV wide, and another zero could have counted. Its energy hasn't been tested against measurement."], "values": {"unscreened_plasma_energy_of_free_electrons_eV": 3.35, "least_unscreened_plasma_energy_over_polarisations_eV": 2.7, "polarisation_of_plasmon_and_onset": "along c", "lowest_plasmon_eV": 9.96, "interband_onset_eV": null, "reflectance_percent": {"450 nm": 50, "550 nm": 53, "633 nm": 59, "650 nm": 59}, "permittivity_at_633_nm": {"ε1": -7.1, "ε2": 14}, "interband_ε2": {"0.5 eV": 57, "0.75 eV": 42, "1 eV": 30, "1.25 eV": 25, "1.5 eV": 18, "2 eV": 13, "3 eV": 8.4, "5 eV": 3.8}, "plasmonic_quality_−ε1/ε2_at_633_nm": 0.5, "colour_CIELAB": {"L*": 79, "a*": 3, "b*": 4, "C*": 5}, "sunlight_absorbed_by_an_opaque_piece_percent": 40, "daylight_through_a_10_nm_film_percent": 36, "width_of_hyperbolic_range_eV": 0.0, "absorption_of_a_small_sphere_in_water_um2_per_um3": {"400 to 700 nm": 25, "700 to 1350 nm": 6.8}, "mean_interband_ε2_from_800_to_2500_nm": 33}, "structure": {"cell": {"a": 3.889, "b": 22.058, "c": 4.125}, "sites": [["Ca", "4c", 0, 0.189, 0.25], ["La", "4c", 0, 0.4321, 0.25], ["Ni", "4c", 0, 0.0378, 0.25]], "relaxed_in": "r²SCAN", "starting_structure": "a calculated one from the Alexandria database"}, "ground_state": {"method": "r²SCAN", "program": "dft", "energy_above_hull_meV_per_atom": 1, "magnetic_order": "none"}, "notes_on_the_results": {"notes": ["The free electrons' plasma energy is 3.35 eV (3.2 along a, 2.7 along b and 4.0 along c). The plasmon is given for light polarised along c, where the crystal conducts best. With the transitions between bands, the lowest plasmon lies at 9.96 eV, where that polarisation's ε₁ rises through zero and ε₂, with the free electrons' part, is 0.58.", "For light polarised along c, the ε₂ of the transitions between bands is already over 1 at 0.3 eV, the lowest energy that is looked at, so no onset is given. A clear window, in which it stays under 1 just above the plasmon, is looked for only where the plasmon lies under 5 eV.", "At 633 nm, by axis, ε is −9.9 + 18i along a, −2.7 + 11i along b and −8.7 + 14i along c. Depending on the polarisation, it reflects 65% along a, 49% along b and 63% along c, a contrast of 15 points by the unrounded values.", "The absorption of a small sphere of it in water has no strong, clear peak between 0.5 and 5 eV, but rises to 118 μm² per μm³ by 5 eV. The sphere's plasmon needs ε₁ near −3.5 and a small ε₂.", "From 0.61 eV to 1.12 eV, ε₁ is negative for one polarisation and positive for another. But to count as hyperbolic it has to be larger in size than ε₂ in both, and no such range is 0.05 eV wide. Within that stretch it comes nearest at 0.92 eV, where ε is 8.4 + 38i along a, −25 + 26i along b and −17 + 32i along c."]}, "run_times": {"this_property": ["r²SCAN single point with independent-particle optics (6 atoms, 432 k-points, 93 empty bands, k·p interpolation between the k-points): 17 min on 4 vCPUs (AMD EPYC)."]}}